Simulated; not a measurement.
{"formula": "Cs2WSCl5", "space_group": "I4mm", "property": "refractive index and optical absorption", "method": {"name": "r²SCAN+U+rVV10 by independent particles, moved to HSE06's gap, without excitons, local fields, phonons or spin–orbit coupling", "program": "dft", "known_error": "We have no test on magnets, and in our tests on 54 other crystals with direct gaps over 1.2 eV, it missed the refractive index measured below the gap by 3% on average."}, "notes": ["In a magnet one shift for all transitions is crude, and those within an ion's own shell, which colour many such crystals, are missing. If p, d or f levels of W form a band edge, spin–orbit coupling mixes them, which can brighten a weak or forbidden transition, though not one that parity forbids, and can shrink the spread between polarisations.", "Spin–orbit coupling, which is left out, may change the gap and this spectrum.", "The onsets share the error of HSE06's gap. In our one test on a magnet of a 4d or 5d metal HSE06's gap was about 2 eV wider than the measured one, and in 44 magnetic insulators of 3d metals it missed by 0.7 eV on average.", "The remaining notes are on the crystal's structure and ground state.", "The magnetic orders were compared without spin–orbit coupling, which is strong on W, and can change which is lowest.", "r²SCAN+U+rVV10 can choose the wrong magnetic order, or give one to a crystal that really has none.", "A U can give moments to a compound with one d electron that really has none, as it does the metal SrVO₃, and VO₂, whose ions really pair."], "caution": "Some of these results are doubtful; see the notes after them.", "structure": {"cell": {"a": 7.298, "c": 9.919}, "sites": [["Cs", "4b", 0, 0.5, 0], ["W", "2a", 0, 0, 0.225], ["S", "2a", 0, 0, 0.0078], ["Cl", "2a", 0, 0, 0.4792], ["Cl", "8c", 0.2327, 0.2327, 0.2504]], "relaxed_in": "r²SCAN+U+rVV10 (U = 3 eV on W)", "starting_structure": "a calculated one from the Alexandria database"}, "values": {"refractive_index_at_long_wavelengths": 2.01, "electronic_permittivity": 4.03, "refractive_index_at_589_nm": 2.16, "refractive_index_at_589_nm_by_polarisation": {"across c": 2.0, "along c": 2.45}, "birefringence_at_long_wavelengths": 0.273, "birefringence_at_589_nm": 0.453, "abbe_number": null, "onset_of_direct_absorption_at_1_per_μm_eV": 2.55, "onset_above_band_gap_eV": 0.52, "onset_of_direct_absorption_at_10_per_μm_eV": 2.99, "direct_absorption_at_589_nm_per_μm": 0, "efficiency_of_an_ideal_solar_cell_0.5_μm_thick_by_direct_absorption_percent": 9.6}, "ground_state": {"method": "r²SCAN+U+rVV10", "program": "dft", "energy_above_hull_meV_per_atom": 39, "magnetic_order": "antiferromagnetic"}, "notes_on_the_results": {"notes": ["Every transition is moved up by 0.06 eV, which makes the least direct gap 2.04 eV, as in HSE06. That is also its band gap.", "The transition across r²SCAN+U+rVV10's least direct gap is forbidden or nearly so: its Kane energy 2|p|²/m is under 0.01 eV. The first transition at that point whose mean Kane energy is 1 eV or more lies 1.00 eV higher.", "Direct absorption that is under 1 per μm, but can still matter in a thick piece, begins at the least direct gap of 2.04 eV.", "Some polarisation reaches 1 per μm at 2.52 eV, and at 2.85 eV all of them do, a spread of 0.33 eV. By axis, it is first reached at 2.80 eV across c and 2.52 eV along c.", "Up to 9 eV, the mean ε₂, smoothed by 0.1 eV, has 5 peaks, of which the lowest in energy and the most prominent are 3.4 at 3.2 eV, 2.9 at 4.0 eV, 2.3 at 6.0 eV and 3.6 at 8.7 eV.", "The mean index rises by 0.2333 from 656 to 486 nm, for an Abbe number of 5.0, which doesn't count, since the crystal absorbs at or near those wavelengths.", "Sunlight (AM1.5G) offers 13.8 mA/cm² above the band gap of 2.04 eV, of which a film 500 nm thick on a mirror, with no reflection at its front, absorbs 6.1. With only the radiative loss of a perfect absorber with that gap, a film's efficiency would be 9.6%.", "The order of its spins splits polarisations that the given structure makes alike, so the spread of the onsets is unsure, and the birefringence may owe something to that order.", "The remaining notes are on the crystal's structure and ground state.", "The spins lie 7.2 Å or more apart and hardly couple, so they would be paramagnetic at all but the lowest temperatures.", "The gap in r²SCAN+U+rVV10 may be too narrow, but a U on Mo or W can also open a gap in a crystal that is really a metal."]}, "run_times": {"this_property": ["HSE06 single point with band energies (18 atoms, 16 k-points, bands at 3 k-points, spin-polarised): 42 s on 16 vCPUs (AMD EPYC).", "HSE06 single point with band energies (18 atoms, 16 k-points, bands at 3 k-points, spin-polarised): 55 s on 32 vCPUs (Intel Xeon).", "PBEsol+U single point, 2 runs (18 atoms, 4 k-points, spin-polarised): 6 to 9 s each on 4 vCPUs.", "PBEsol+U search for the lowest filling of the orbitals (18 atoms, 4 k-points, spin-polarised, light settings): 25 s on 4 vCPUs (AMD EPYC).", "r²SCAN+U+rVV10 single point with independent-particle optics (18 atoms, 72 k-points, 36-point k-mesh for the optics, 176 bands, k·p interpolation between the k-points, spin-polarised): 57 s on 16 vCPUs (AMD EPYC).", "r²SCAN+U+rVV10 single point with independent-particle optics (18 atoms, 72 k-points, 1 k-point for the optics, 44 empty bands, spin-polarised): 33 s on 16 vCPUs (AMD EPYC).", "Together these used 67 vCPU-minutes."]}}